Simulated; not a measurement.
{"formula": "P2TeSe6", "space_group": "R3", "property": "electronic permittivity and Born charges", "method": {"name": "HSE06 perturbation theory, with the ions held, on the structure from r²SCAN+rVV10", "program": "dft", "known_error": "In our tests of HSE06 on 19 crystals without moments, the electronic permittivity was typically 2% from the measured one, and at worst 35% too low."}, "notes": ["The indices and the reflectance, at normal incidence, hold well below the gap and above the vibrations, and the polarisability is by Clausius and Mossotti's relation. A single permittivity is a mean over directions, and the single index and the reflectance follow from the mean electronic permittivity. The principal indices are listed lowest first, and the birefringence is their spread.", "Tensors have x along a and y in the plane of a and b, and a Born tensor is that of the atom at its site's listed position, with a row for each direction of the field. An element's sites are numbered in the structure's order.", "The structure's stability wasn't tested in HSE06.", "The values leave out spin–orbit coupling.", "The remaining notes are on the crystal's structure and ground state.", "The gap in r²SCAN+rVV10 is typically 20 to 30% too narrow, by our tests.", "With spin–orbit coupling a gap in r²SCAN+rVV10 is usually too narrow, so it needn't be nearer the real one than the gap without."], "caution": "Some of these results are doubtful; see the notes after them.", "values": {"electronic_permittivity": 9.82, "refractive_index": 3.13, "principal_refractive_indices": [2.599, 3.371, 3.371], "birefringence": 0.772, "reflectance_below_the_gap": 0.267, "electronic_polarisability_Å3_per_formula_unit": 43.0, "electronic_permittivity_tensor": [[11.4, 0, 0], [0, 11.4, 0], [0, 0, 6.75]], "born_charges_e": [{"site": "P1", "mean": 1.73, "tensor": [[2.61, 2.68, 0], [-2.68, 2.61, 0], [0, 0, -0.04]]}, {"site": "P2", "mean": 1.95, "tensor": [[3.04, -2.63, 0], [2.63, 3.04, 0], [0, 0, -0.23]]}, {"site": "Te", "mean": 6.07, "tensor": [[7.41, -0.12, 0], [0.12, 7.41, 0], [0, 0, 3.4]]}, {"site": "Se1", "mean": -1.59, "tensor": [[-2.55, -0.65, -0.51], [-1.96, -1.82, -1.21], [-0.25, -0.46, -0.4]]}, {"site": "Se2", "mean": -1.66, "tensor": [[-3.25, -1.54, 1.3], [-0.28, -1.09, -0.17], [0.65, -0.04, -0.64]]}]}, "structure": {"cell": {"a": 6.466, "c": 20.009}, "sites": [["P", "3a", 0, 0, 0], ["P", "3a", 0, 0, 0.112], ["Te", "3a", 0, 0, 0.3881], ["Se", "9b", 0.0106, 0.6709, 0.8098], ["Se", "9b", 0.0183, 0.3342, 0.6357]], "relaxed_in": "r²SCAN+rVV10", "starting_structure": "a guess, made by putting other elements into another crystal's structure, and relaxing or resizing it with learned potentials"}, "ground_state": {"method": "r²SCAN+rVV10", "program": "dft", "energy_above_hull_meV_per_atom": 0, "magnetic_order": "none"}, "notes_on_the_results": {"notes": ["Those differ slightly, which adds to the error of any difference between the runs, and can by itself fail a check.", "The field's k-mesh was a little too coarse. So HSE06's response is corrected by two thirds of the change that r²SCAN shows from that mesh to a converged one, since HSE06's electronic permittivity changed by about that share in our tests. Uncorrected, the mean electronic permittivity is 9.72."]}, "run_times": {"this_property": ["HSE06 single point (9 atoms, 25 k-points): 12 s on 16 vCPUs (Intel Xeon).", "HSE06 DFPT permittivity and Born charges with their ground state (9 atoms, 25 k-points): 9.2 min on 16 vCPUs (Intel Xeon).", "HSE06 DFPT permittivity and Born charges with their ground state (9 atoms, 81 k-points): 16 min on 32 vCPUs (Intel Xeon).", "r²SCAN DFPT permittivity and Born charges with their ground state (9 atoms, 25 k-points): 2.9 min on 4 vCPUs (Intel Xeon).", "r²SCAN DFPT permittivity and Born charges with their ground state (9 atoms, 81 k-points): 1.8 min on 16 vCPUs (Intel Xeon).", "r²SCAN DFPT permittivity and Born charges with their ground state (9 atoms, 81 k-points, further k-points of its own for the field's response): 45 s on 16 vCPUs (AMD EPYC).", "Together these used 12 vCPU-hours."]}}